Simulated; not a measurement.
{"formula": "Pt4GaAl3", "space_group": "R3", "property": "Bader charges", "method": {"name": "r²SCAN, with Bader's analysis of the density", "program": "our DFT code", "known_error": "In our tests on over 100 crystals, our DFT code's and VASP's mean charges of an element differed by 0.01 e in the median, and by about 0.3 e at most, in perchlorates, where our DFT code's match a calculation with all the electrons."}, "notes": ["Sites are numbered by element in the order of the structure's list, and are given only where an element's atoms differ by 0.05 e or more.", "A Bader charge is not an oxidation state: in a salt it's usually smaller, and in an alloy it also counts how the atoms share the space.", "Our own script averages the atoms' charges, and gives any maximum of the density on a bond between two like atoms of a non-metal or metalloid to those atoms.", "Electrons between the atoms, as in an electride, count as an atom's unless the density has a maximum there.", "The values leave out spin–orbit coupling."], "values": {"mean_charges_e": {"Pt": -1.82, "Ga": 0.78, "Al": 2.16}, "charges_of_unlike_sites_e": {"Pt1": -2.01, "Pt2": -1.75}, "mean_basin_volumes_Å3": {"Pt": 22.7, "Ga": 10.9, "Al": 5.0}}, "structure": {"cell": {"a": 6.91, "c": 8.473}, "sites": [["Pt", "3a", 0, 0, 0], ["Pt", "9b", 0.0374, 0.7689, 0.4599], ["Ga", "3a", 0, 0, 0.6889], ["Al", "9b", 0.1054, 0.3972, 0.8968]], "relaxed_in": "r²SCAN", "starting_structure": "a calculated one from the Open Quantum Materials Database"}, "ground_state": {"method": "r²SCAN", "program": "our DFT code", "energy_above_hull_meV_per_atom": 10, "magnetic_order": "none"}, "run_times": {"this_property": ["Our DFT code, r²SCAN single point with Bader charges (8 atoms, 686 k-points): 40 s on 4 vCPUs (AMD EPYC)."]}}